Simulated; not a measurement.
{"formula": "BiTeCl", "space_group": "P6_3mc", "property": "relaxed structure and ground state", "method": {"name": "MS2", "program": "VASP 6.6.1", "in_general": "The crystal is relaxed with density functional theory in VASP, a plane-wave PAW code, using MS2, a meta-GGA functional, with spin. DFT starts from a learned potential's guess (PET-MAD or PET-OMat) where that lies near the starting structure, and from the starting structure too where the guess goes far. A few collinear magnetic orders are tried wherever a moment survives, and the relaxation keeps the starting symmetry unless such an order lowers it. All this is at 0 K, for perfectly ordered crystals, without zero-point energy, spin–orbit coupling, a Hubbard U or long-range dispersion forces. VASP gives the energies, forces and stresses, and our own optimiser moves the atoms and the cell, with the stress corrected for the finite cutoff. In our tests, runs on one structure settled in states up to 0.17 eV per atom apart, and volumes were up to 8% too small.", "caveats": ["Spin–orbit coupling, which is left out, may narrow or close this gap. In our tests on 266 insulators with bismuth, pooled over methods from PBE and r²SCAN to hybrids and G₀W₀, it took 0.45 eV off the gap in the median, and up to 1.7."]}, "structure": {"cell": {"a": 4.239, "c": 13.251}, "sites": [["Bi", "2b", "1/3", "2/3", 0], ["Te", "2b", "1/3", "2/3", 0.3682], ["Cl", "2a", 0, 0, 0.1256]], "relaxed_in": "MS2", "starting_structure": "a calculated one from the Materials Project", "before_relaxation": {"space_group": "P6_3mc", "cell": {"a": 4.284, "c": 13.09}, "sites": [["Bi", "2b", "1/3", "2/3", 0], ["Te", "2b", "1/3", "2/3", 0.3668], ["Cl", "2a", 0, 0, 0.126]]}}, "values": {"volume_Å3_per_atom": 34.37, "density_g_per_cm3": 5.99, "formation_energy_eV_per_atom": -0.595, "band_gap_eV": 1.57, "least_direct_gap_eV": 1.65, "magnetic_order": "none"}, "notes_on_the_results": {"notes": ["Relaxed BiTeCl: space group P6_3mc, 6 atoms in the primitive cell, 34.37 Å³ per atom, 5.99 g/cm³", "Neighbours: Bi has 3 Cl at 2.96 Å and 3 Te at 3.01 Å. Te has 3 Bi at 3.01 Å. Cl has 3 Bi at 2.96 Å.", "The strongest bonds, judged by their lengths, form layers, and the shortest contact between those is Te–Cl at 4.04 Å.", "Formation energy: −0.595 eV per atom, from rhombohedral Bi (space group R-3m), trigonal Te (space group P3_121) and Cl₂ molecules.", "Magnetism: no moments survive from a start with parallel spins.", "Band gap (MS2): 1.57 eV, indirect, from a point near k = (0.06, 0.04, 0) to Γ. At their nearest, the two edges' k-points lie 0.14 Å⁻¹ apart. The least direct gap is 1.65 eV, at Γ. Spin–orbit coupling, which is left out, may narrow or close this gap. In our tests on 266 insulators with bismuth, pooled over methods from PBE and r²SCAN to hybrids and G₀W₀, it took 0.45 eV off the gap in the median, and up to 1.7. Here k is in the reciprocal axes of the conventional cell."]}, "run_times": {"this_calculation": ["VASP, MS2 single point (6 atoms, 50 k-points, spin-polarised, light settings): 2.1 min on 4 vCPUs (AMD EPYC).", "The learned potential PET-OMat, finite-difference Hessian to precondition DFT's relaxation, 2 runs (6 atoms): 7 to 9 s each on 4 vCPUs.", "VASP, MS2 relaxation, 2 runs (6 atoms): 4.5 min (147 k-points, 3 steps) and 5.3 min (50 k-points, 5 steps) on 4 vCPUs (AMD EPYC).", "VASP, MS2 single point with band energies (6 atoms, 54 k-points, bands at 75 k-points): 5.5 min on 4 vCPUs (AMD EPYC).", "Together these used 71 vCPU-minutes."]}}